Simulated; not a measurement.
{"material": "amorphous Si₈₀B₂₀ oxynitride with 72% N", "family": "silicate glasses and oxynitrides", "design": {"base": "Si", "second": "B", "second_percent": 20, "third": null, "third_percent": 0, "fourth": null, "fourth_percent": 0, "nitrogen": 72}, "nominal_atomic_percent": {"B": 8.34, "N": 41.96, "O": 16.32, "Si": 33.37}, "method": "One cell of this glass, which learned potentials quenched from the melt and DFT then relaxed. One cell's values scatter about the glass's. Springs kept the hot anions from pairing. So fast a quench leaves more disorder than a real glass has, and the composition may really crystallise or unmix. VASP then calculated the cells in r²SCAN+rVV10 at one k-point, without spin. A cell counts as relaxed if no force is over 0.15 eV/Å. A learned potential proposes how the ions follow a strain or a field, and directions in which it slides are pinned. That can leave one cell's modulus a fifth too high. The moduli are Voigt's averages, an upper bound. Neighbours are counted within 1.32 times the cation's usual distance to its three nearest anions, and their means are over the cations. The mean bond length averages each kind of bond's median. The formation energy is from the elements' crystals and molecules, whose runs had their own cutoff and k-meshes, with no correction. The electrons' responses are plain r²SCAN's. The spectrum is of independent electrons on a finer mesh, with the empty bands raised by HSE06's shift. Tauc's line is fitted where α is 30,000 to 200,000 per cm, and no gap is given where it ends well below the cells' lowest transitions. The index is at 633 nm, from ε∞ in a finite field, with that spectrum's dispersion.", "check_against_measurements": {"summary": "Against measurements on dense films and bulk glasses of oxides and oxynitrides, this method's mean error, and its root-mean-square error in a change, were: density 1% low and 5% (45 cases); Young's modulus 18% low and 21% (29 cases); index 1% high and 3% (34 cases); dielectric constant κ 3% low and 37% (76 cases); Tauc gap 13% low and 23% (31 cases, and 1 with no value). Over amorphous materials of all sorts, they were 1% high and 2% for 50 bond lengths, and 1% high and 13% for 53 coordination numbers. No formation energy or thermal conductivity was compared.", "properties": {"density": {"bar": "met", "least_change_taken_as_resolved": "12%"}, "Young's modulus": {"bar": "missed, with an error in a change of 21% (23% among films), against a bar of 11% and 64% for predicting no change", "least_change_taken_as_resolved": "26%"}, "refractive index": {"bar": "missed, with an error in a change of 4.1% among films, against a bar of 3.5% and 19% for predicting no change", "least_change_taken_as_resolved": "7%"}, "dielectric constant κ": {"bar": "missed, with an error in a change of 37% (45% among films), against a bar of 15% and 90% for predicting no change", "least_change_taken_as_resolved": "57%"}, "Tauc gap": {"bar": "missed, with an error in a change of 23%, against a bar of 9% and 39% for predicting no change", "least_change_taken_as_resolved": "26%"}, "mean bond length": {"bar": "missed, with an error in a change of 2.7% among films, against a bar of 2% and 22% for predicting no change", "least_change_taken_as_resolved": "4%"}, "mean coordination number": {"bar": "missed, with an error in a change of 13% (15% among films), against a bar of 10% and 69% for predicting no change", "least_change_taken_as_resolved": "17%"}}}, "atoms_in_the_cell": {"B": 8, "N": 42, "O": 17, "Si": 34}, "density_g_per_cm3": 2.85, "youngs_modulus_gpa": 200.906, "mean_coordination": 3.81, "mean_bond_length_angstrom": 1.674, "formation_energy_ev_per_atom": -1.461, "static_dielectric_constant": 7.576, "refractive_index": 1.907, "tauc_gap_ev": 4.174, "bulk_modulus_gpa": 132.828, "shear_modulus_gpa": 80.497, "electronic_dielectric_constant": 3.542, "hse06_gap_between_levels_at_gamma_ev": 4.294, "failures": [], "structure_from_the_learned_potential": {"cubic_cell_side_angstrom": 10.366, "positions_angstrom": {"B": [[0.605, 3.228, 6.881], [6.285, 6.566, 7.718], [9.079, 1.591, 6.206], [4.921, 1.075, 8.135], [4.733, 7.218, 6.06], [1.501, 6.75, 2.961], [5.691, 0.3, 5.961], [3.508, 5.488, 1.731]], "N": [[0.971, 7.255, 7.486], [4.982, 9.393, 2.664], [6.032, 1.926, 8.547], [7.485, 3.443, 6.295], [6.352, 9.633, 5.164], [8.536, 3.493, 8.716], [8.214, 5.512, 4.738], [5.229, 5.218, 4.099], [4.288, 7.631, 4.707], [2.822, 1.002, 5.998], [8.421, 1.036, 7.405], [3.891, 7.767, 7.088], [4.371, 8.653, 9.506], [5.189, 10.338, 7.254], [1.46, 7.988, 10.17], [0.611, 5.841, 3.702], [0.098, 2.039, 6.301], [9.3, 1.397, 2.356], [6.873, 7.598, 3.916], [2.66, 5.829, 5.597], [0.505, 10.029, 7.095], [5.238, 0.368, 0.621], [3.62, 1.076, 8.87], [0.657, 0.324, 4.315], [0.1, 4.484, 6.206], [8.158, 5.981, 7.585], [3.627, 1.559, 3.18], [1.184, 8.196, 2.61], [8.395, 1.512, 4.909], [2.694, 10.131, 1.053], [8.863, 8.272, 6.088], [3.98, 5.714, 0.403], [6.582, 8.051, 7.922], [5.44, 1.663, 5.412], [2.876, 6.25, 2.765], [1.441, 8.292, 5.352], [7.919, 1.362, 0.08], [3.916, 4.053, 2.064], [6.156, 7.562, 0.816], [9.335, 8.625, 8.681], [5.858, 6.386, 6.295], [2.545, 3.465, 4.53]], "O": [[1.613, 3.166, 7.834], [8.881, 9.461, 3.778], [1.274, 2.889, 2.279], [6.499, 2.993, 3.412], [10.218, 1.139, 9.3], [6.53, 5.082, 1.899], [10.124, 9.782, 0.957], [4.064, 3.783, 8.709], [2.682, 3.037, 0.06], [5.543, 3.089, 0.47], [7.58, 9.636, 1.596], [9.294, 3.987, 2.924], [5.507, 6.12, 8.791], [8.683, 6.502, 2.169], [9.925, 3.26, 0.492], [7.754, 5.695, 10.222], [10.138, 5.903, 9.404]], "Si": [[8.683, 4.806, 6.22], [0.194, 8.461, 6.55], [2.844, 2.688, 8.816], [2.354, 7.275, 6.487], [9.192, 2.338, 9.776], [9.654, 0.014, 8.22], [3.982, 0.304, 2.115], [6.907, 2.44, 4.902], [7.461, 2.477, 7.746], [1.058, 9.092, 3.997], [2.735, 3.013, 2.897], [9.283, 5.548, 3.361], [0.391, 7.419, 9.094], [6.056, 9.215, 1.322], [7.823, 8.757, 4.815], [8.204, 7.837, 7.627], [8.712, 5.217, 9.054], [5.565, 4.19, 2.801], [1.414, 4.802, 5.028], [3.673, 1.913, 4.966], [7.32, 6.323, 1.259], [10.063, 2.89, 2.051], [9.391, 0.66, 3.851], [5.479, 8.616, 4.07], [1.243, 9.026, 1.022], [6.217, 1.721, 10.264], [4.126, 3.949, 0.036], [8.767, 0.279, 1.183], [4.91, 7.008, 10.052], [1.216, 0.767, 5.975], [3.718, 10.16, 10.028], [3.744, 6.084, 4.258], [5.018, 8.767, 7.906], [6.588, 6.115, 4.75]]}}, "structure_relaxed_by_dft": {"cubic_cell_side_angstrom": 10.347, "positions_angstrom": {"B": [[0.6, 3.229, 6.883], [6.27, 6.533, 7.696], [9.067, 1.605, 6.187], [4.886, 1.085, 8.098], [4.727, 7.181, 6.05], [1.502, 6.738, 2.965], [5.688, 0.293, 5.954], [3.512, 5.486, 1.733]], "N": [[0.981, 7.246, 7.49], [4.954, 9.37, 2.654], [6.002, 1.924, 8.53], [7.463, 3.44, 6.269], [6.339, 9.616, 5.146], [8.51, 3.491, 8.694], [8.203, 5.512, 4.725], [5.226, 5.186, 4.078], [4.281, 7.598, 4.701], [2.827, 0.992, 6.001], [8.395, 1.04, 7.381], [3.893, 7.742, 7.073], [4.361, 8.636, 9.496], [5.187, 10.322, 7.244], [1.468, 7.943, 10.173], [0.611, 5.839, 3.714], [0.099, 2.047, 6.298], [9.309, 1.393, 2.331], [6.854, 7.583, 3.885], [2.654, 5.814, 5.606], [0.494, 10.017, 7.086], [5.215, 0.372, 0.613], [3.59, 1.077, 8.839], [0.653, 0.311, 4.327], [0.091, 4.477, 6.196], [8.132, 5.965, 7.564], [3.617, 1.556, 3.18], [1.203, 8.183, 2.612], [8.391, 1.516, 4.891], [2.675, 10.126, 1.048], [8.843, 8.246, 6.062], [3.971, 5.713, 0.407], [6.571, 8.027, 7.903], [5.43, 1.665, 5.41], [2.862, 6.209, 2.773], [1.442, 8.273, 5.358], [7.901, 1.368, 0.075], [3.922, 4.043, 2.056], [6.143, 7.547, 0.816], [9.329, 8.606, 8.653], [5.845, 6.345, 6.279], [2.581, 3.462, 4.539]], "O": [[1.605, 3.178, 7.842], [8.837, 9.457, 3.742], [1.265, 2.929, 2.321], [6.495, 2.96, 3.377], [10.204, 1.143, 9.287], [6.551, 5.071, 1.901], [10.102, 9.739, 0.949], [4.046, 3.788, 8.71], [2.665, 3.033, 0.083], [5.544, 3.093, 0.479], [7.554, 9.624, 1.571], [9.266, 3.994, 2.91], [5.505, 6.096, 8.783], [8.696, 6.514, 2.158], [9.914, 3.271, 0.483], [7.747, 5.699, 10.204], [10.126, 5.869, 9.378]], "Si": [[8.663, 4.8, 6.206], [0.187, 8.444, 6.55], [2.828, 2.686, 8.819], [2.351, 7.265, 6.483], [9.176, 2.344, 9.755], [9.625, 0.024, 8.201], [3.97, 0.309, 2.104], [6.901, 2.428, 4.88], [7.424, 2.473, 7.724], [1.089, 9.075, 3.998], [2.744, 3.018, 2.896], [9.275, 5.554, 3.358], [0.398, 7.389, 9.09], [6.032, 9.195, 1.314], [7.805, 8.738, 4.786], [8.188, 7.821, 7.606], [8.689, 5.204, 9.034], [5.569, 4.169, 2.774], [1.414, 4.794, 5.025], [3.67, 1.921, 4.97], [7.32, 6.327, 1.265], [10.042, 2.899, 2.043], [9.38, 0.658, 3.831], [5.457, 8.597, 4.061], [1.244, 9.003, 1.028], [6.2, 1.722, 10.24], [4.115, 3.952, 0.056], [8.754, 0.275, 1.168], [4.899, 6.994, 10.031], [1.214, 0.772, 5.978], [3.689, 10.142, 9.999], [3.74, 6.042, 4.262], [5.009, 8.752, 7.893], [6.573, 6.098, 4.726]]}}, "run_times": ["melt and quench on the learned potential PET-MAD-S 1.6 (with VASP's single points, to correct its pressure), 6 runs (98 to 103 atoms): 6,531 to 7,453 s each on 4 vCPUs (AMD EPYC).", "r²SCAN+rVV10 relaxation in VASP, 6 runs (98 to 103 atoms): 173 to 989 s each on 16 vCPUs (AMD EPYC, Intel Xeon).", "r²SCAN response to a field in VASP, 4 runs (98 to 103 atoms): 628 to 1,285 s each on 16 vCPUs (AMD EPYC).", "r²SCAN+rVV10 force constants in VASP, 4 runs (98 to 103 atoms): 352 to 701 s each on 16 vCPUs (AMD EPYC, Intel Xeon).", "r²SCAN+rVV10 elastic constants in VASP, 6 runs (98 to 103 atoms): 517 to 2,594 s each on 16 vCPUs (AMD EPYC, Intel Xeon).", "HSE06 levels in VASP, 4 runs (98 to 103 atoms): 84 to 173 s each on 16 vCPUs (AMD EPYC, Intel Xeon).", "r²SCAN optical spectrum in VASP, 4 runs (98 to 103 atoms): 356 to 730 s each on 16 vCPUs (AMD EPYC, Intel Xeon)."]}